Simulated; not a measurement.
{"formula": "Pd2AuBi", "space_group": "Fm-3m", "property": "Bader charges", "method": {"name": "r²SCAN, with Bader's analysis of the density", "program": "our DFT code", "known_error": "In our tests on over 100 crystals, our DFT code's and VASP's mean charges of an element differed by 0.01 e in the median, and by about 0.3 e at most, in perchlorates, where our DFT code's match a calculation with all the electrons."}, "notes": ["A Bader charge is not an oxidation state: in a salt it's usually smaller, and in an alloy it also counts how the atoms share the space.", "Our own script averages the atoms' charges, and gives any maximum of the density on a bond between two like atoms of a non-metal or metalloid to those atoms.", "Electrons between the atoms, as in an electride, count as an atom's unless the density has a maximum there.", "The values leave out spin–orbit coupling."], "values": {"mean_charges_e": {"Pd": -0.17, "Au": -0.3, "Bi": 0.64}, "mean_basin_volumes_Å3": {"Pd": 16.9, "Au": 19.4, "Bi": 19.7}}, "structure": {"cell": {"a": 6.631}, "sites": [["Pd", "8c", 0.25, 0.25, 0.25], ["Au", "4a", 0, 0, 0], ["Bi", "4b", 0.5, 0.5, 0.5]], "relaxed_in": "r²SCAN", "starting_structure": "a calculated one from the Materials Project"}, "ground_state": {"method": "r²SCAN", "program": "our DFT code", "energy_above_hull_meV_per_atom": 25, "magnetic_order": "none"}, "run_times": {"this_property": ["Our DFT code, r²SCAN single point with Bader charges (4 atoms, 14×14×14 k-mesh): 9 s on 4 vCPUs (AMD EPYC)."]}}